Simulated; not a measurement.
{"formula": "Ca2Rh5AlP2", "space_group": "P4/mbm", "property": "relaxed structure and formation energy", "method": {"name": "r²SCAN", "program": "dft", "known_error": "On compounds other than oxides and halides in our tests, it missed measured formation enthalpies by 0.06 eV per atom and volumes by 1.6% on average. Its competing phases and elements may have used any of our builds. Put on one zero, their energies agreed within 0.13 meV per atom in nine of ten, but about one magnetic run in fifty ended in another state."}, "notes": ["A learned potential took the relaxation's first steps, and DFT finished it. No distortion of lower symmetry was looked for, except any that an order of spins or orbitals brings, so the crystal may be unstable against one.", "The hull is built from a list of measured and predicted phases of these elements, in the same method. Most of those were relaxed by a learned potential and then loosely by DFT, which in a few left the potential's cell as it was.", "In our tests the cohesive energies of 22 transition metals missed by 0.4 eV per atom on average, and a compound carries its elements' errors in proportion.", "The states at the Fermi level are averaged over about 0.1 eV.", "A label such as Rh1 counts that element's sites, in the structure's order.", "Our list of phases has no other structure of this formula, so none was compared."], "values": {"formation_energy_eV_per_atom": -0.899, "energy_above_hull_meV_per_atom": 75, "cohesive_energy_eV_per_atom": 5.07, "band_gap_eV": 0.0, "states_at_fermi_level_per_eV_per_atom": 0.25, "unenhanced_sommerfeld_coefficient_mJ_per_K2_per_mol_of_atoms": 0.6, "density_g_per_cm3": 7.26, "volume_Å3_per_atom": 15.65, "magnetic_order": "none", "dimensions_of_bonding": 3, "is_polar": false, "nearest_neighbours_Å": {"Rh–P": 2.34, "Ca–P": 2.74, "Rh–Al": 2.75}, "neighbours": {"Ca": "3 P (1 at 2.74 and 2 at 2.94 Å) and 10 Rh (2 at 2.91, 4 at 3.02 and 4 at 3.08 Å)", "Rh1": "4 P at 2.40 Å, 4 Rh at 2.85 Å and 4 Ca at 2.91 Å", "Rh2": "2 P at 2.34 Å (91° apart), 2 Al at 2.75 Å, 4 Rh (1 at 2.85, 1 at 2.96 and 2 at 3.09 Å) and 4 Ca (2 at 3.02 and 2 at 3.08 Å)", "Al": "8 Rh at 2.75 Å [cube]", "P": "6 Rh (4 at 2.34 and 2 at 2.40 Å) and 3 Ca (1 at 2.74 and 2 at 2.94 Å)"}, "shortest_distances_of_other_pairs_Å": {"Ca–Ca": 3.34, "Al–Al": 3.34, "Ca–Al": 3.58}, "lowest_mixture_of_other_formulas": [{"formula": "Ca5Rh19P12", "space_group": "P-62m", "share_of_atoms": 0.343, "formation_energy_eV_per_atom": -1.03, "structure_is_from": "the Materials Project"}, {"formula": "CaRhP", "space_group": "P2_13", "share_of_atoms": 0.257, "formation_energy_eV_per_atom": -1.158, "structure_is_from": "OQMD"}, {"formula": "RhAl", "space_group": "Pm-3m", "share_of_atoms": 0.2, "formation_energy_eV_per_atom": -1.167, "structure_is_from": "the Materials Project"}, {"formula": "CaRh2", "space_group": "P6_3/mmc", "share_of_atoms": 0.2, "formation_energy_eV_per_atom": -0.448, "structure_is_by_analogy": true}], "energy_above_that_mixture_meV_per_atom": 75}, "structure": {"cell": {"a": 9.686, "c": 3.335}, "sites": [["Ca", "4g", 0.1737, 0.6737, 0], ["Rh", "2c", 0, 0.5, 0.5], ["Rh", "8j", 0.0697, 0.2146, 0.5], ["Al", "2a", 0, 0, 0], ["P", "4g", 0.374, 0.874, 0]], "relaxed_in": "r²SCAN", "before_relaxation": {"source": "a calculated one from the Alexandria database", "space_group": "P4/mbm", "cell": {"a": 9.735, "c": 3.367}, "sites": [["Ca", "4g", 0.1736, 0.6736, 0], ["Rh", "2c", 0, 0.5, 0.5], ["Rh", "8j", 0.0695, 0.2131, 0.5], ["Al", "2a", 0, 0, 0], ["P", "4g", 0.3741, 0.8741, 0]]}}, "notes_on_the_results": {"notes": ["Through its 3 P, Ca shares edges with 1 Ca and 2 Rh, and corners with 4 Ca (Ca–P–Ca 126°) and 14 Rh. Through its 4 P, Rh1 shares edges with 4 Ca and 6 Rh, and corners with 4 Ca and 8 Rh (Rh–P–Rh 135°). Through its 2 P, Rh2 shares edges with 2 Rh, and corners with 6 Ca and 6 Rh (Rh–P–Rh 91 to 145°). That count leaves out Al.", "The formation energy is relative to fcc Ca, fcc Rh, fcc Al and black P (measured enthalpies usually start from red P or else from white P, which lies higher).", "No lower state came from starting with parallel spins.", "Its electrons could fill whole bands, but these overlap the next by at least 1.23 eV."]}, "run_times": {"relaxation_and_ground_state": ["The learned potential PET-MAD, first guess at the structure, which DFT may not use (20 atoms): 17 s on 4 vCPUs (AMD EPYC).", "r²SCAN single point, 4 runs (20 atoms): from 21 s (108 k-points, light settings) to 46 s (108 k-points, spin-polarised, light settings) on 4 vCPUs (Intel Xeon), summing to 2.2 min.", "r²SCAN single point (20 atoms, 288 k-points): 20 s on 16 vCPUs (Intel Xeon).", "r²SCAN relaxation, 2 runs (20 atoms, 4 steps): 10 s (288 k-points) and 14 s (112 k-points) on 16 vCPUs.", "r²SCAN single point with band energies (20 atoms, 144 k-points, bands at 84 k-points): 43 s on 16 vCPUs (Intel Xeon).", "Together these used 33 vCPU-minutes."]}}